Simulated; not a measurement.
{"formula": "MgMoO4", "space_group": "I4_1/amd", "property": "Seebeck coefficient against doping and temperature", "of": {"carriers": "holes"}, "method": {"name": "Boltzmann equation at a constant relaxation time, on r²SCAN's bands with spin–orbit coupling", "program": "The DFT code and BoltzTraP2 26.3.1", "known_error": "In our only tests with gaps over 1 eV in r²SCAN, on three oxides and TiCoSb, whose gaps reach 2.2 eV, it fell short of all 14 measured coefficients, typically by a third."}, "notes": ["BoltzTraP2 interpolated the bands from 113 k-points that symmetry leaves distinct, and misses further points near the edges by about 1 meV.", "Each mass is that of one parabolic band with as many holes and the same conductivity or Seebeck coefficient.", "The values without an axis are for grains of all orientations side by side.", "While one sign of carrier conducts, the coefficient depends on how the relaxation time changes with energy, and not on its length. The second set of values has scattering in proportion to the density of states, which in doped crystals missed measurements by more, nearly always falling short, and sometimes had the wrong sign.", "Doping only moves the Fermi level in the static crystal's bands, which is crude at 10²¹ per cm³. Phonon drag and polarons are left out, and whether the crystal can be so doped or so heated isn't calculated.", "The remaining notes are on the crystal's structure and ground state.", "In a wide-gap oxide of Ti, V, Nb, Ta, Mo or W, the gap in r²SCAN is typically 0 to 15% below the measured edge of absorption, by our tests."], "caution": "Some of these results are doubtful; see the notes after them.", "structure": {"origin_choice": 2, "cell": {"a": 6.725, "c": 6.638}, "sites": [["Mg", "4a", 0, 0.75, 0.125], ["Mo", "4b", 0, 0.25, 0.375], ["O", "16h", 0, 0.0402, 0.2152]], "relaxed_in": "r²SCAN", "starting_structure": "a guess, made by putting other elements into a known structure and scaling its cell"}, "values": {"net_doping_per_cm3": [1e+18, 1e+19, 1e+20, 1e+21], "seebeck_coefficient_microvolt_per_K": {"300 K": [794, 596, 400, 212], "600 K": [867, 668, 470, 272], "900 K": [899, 700, 502, 304]}, "seebeck_coefficient_with_scattering_by_density_of_states_microvolt_per_K": {"300 K": [704, 507, 314, 154], "600 K": [819, 620, 423, 233], "900 K": [866, 668, 470, 274]}, "seebeck_coefficient_by_axis_microvolt_per_K": {"a": {"300 K": [791, 593, 397, 211], "600 K": [871, 673, 475, 278], "900 K": [908, 710, 512, 314]}, "c": {"300 K": [797, 599, 402, 214], "600 K": [862, 664, 465, 267], "900 K": [888, 690, 492, 292]}}, "conductivity_over_relaxation_time_1e18_per_ohm_m_s": {"300 K": [0.0069, 0.069, 0.69, 7.2], "600 K": [0.0069, 0.069, 0.69, 6.9], "900 K": [0.0062, 0.062, 0.62, 6.2]}, "conductivity_over_relaxation_time_by_axis_1e18_per_ohm_m_s": {"a": {"300 K": [0.0052, 0.052, 0.52, 5.4], "600 K": [0.0052, 0.052, 0.52, 5.2], "900 K": [0.0049, 0.049, 0.49, 4.8]}, "c": {"300 K": [0.01, 0.1, 1.0, 11], "600 K": [0.01, 0.1, 1.0, 10], "900 K": [0.009, 0.09, 0.9, 8.8]}}, "fermi_level_below_the_valence_band_top_eV": {"300 K": [-0.16, -0.1, -0.04, 0.03], "600 K": [-0.38, -0.27, -0.15, -0.02], "900 K": [-0.63, -0.45, -0.27, -0.09]}, "conductivity_mass_in_electron_masses": {"300 K": [4.1, 4.1, 4.1, 3.9], "600 K": [4.1, 4.1, 4.1, 4.1], "900 K": [4.5, 4.5, 4.5, 4.6]}, "seebeck_mass_in_electron_masses": {"300 K": [10, 10, 10, 11], "600 K": [9.0, 9.0, 9.0, 8.8], "900 K": [7.7, 7.7, 7.7, 7.5]}, "highest_power_factor_over_relaxation_time_1e10_W_per_m_K2_s": {"300 K": 33, "600 K": 51, "900 K": 57}, "doping_at_that_power_factor_per_cm3": {"300 K": 1e+21, "600 K": 1e+21, "900 K": 1e+21}, "seebeck_coefficient_at_that_power_factor_microvolt_per_K": {"300 K": 212, "600 K": 272, "900 K": 304}, "gap_of_these_bands_eV": 4.12}, "ground_state": {"method": "r²SCAN", "program": "dft", "energy_above_hull_meV_per_atom": 88, "magnetic_order": "none"}, "notes_on_the_results": {"notes": ["The bands have a gap of 4.12 eV, against a gap of 4.12 eV without spin–orbit coupling.", "Within 0.3 eV of their top, the valence bands have maxima at Γ (one valley), at Γ (one valley, 0.04 eV lower), at Γ (one valley, 0.08 eV lower), at a point near k = (0.1, 0.1, 0) (one valley, 0.19 eV lower) and further off at other points. Here k is in the reciprocal axes of the conventional cell. Valleys with a barrier of under 15 meV between them count as one.", "The highest power factor is sought among the dopings of 10¹⁷ to 10²¹ per cm³ that give the coefficient the carriers' own sign, and leave the Fermi level within 0.5 eV of the gap. At 300, 600 and 900 K it is still rising at one of those limits.", "The remaining notes are on the crystal's structure and ground state.", "The crystal lies 88 meV per atom above another structure of this formula, a measured one (COD 2300504) in space group C2/m."]}, "run_times": {"this_property": ["r²SCAN+SOC single point with band energies, 2 runs (12 atoms, 4×4×4 k-mesh): 8 s (bands at 36 k-points) and 14 s (bands at 105 k-points) on 16 vCPUs (AMD EPYC).", "BoltzTraP2, band interpolation and Boltzmann transport (12 atoms, 13 bands, 113 irreducible k-points): 7 s on 4 vCPUs (AMD EPYC).", "BoltzTraP2, band interpolation and search for valleys (12 atoms, 13 bands, 113 irreducible k-points): 3 s on 4 vCPUs (AMD EPYC).", "Together these used 6.5 vCPU-minutes."]}}